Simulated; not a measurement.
{"formula": "RbCaCoCl5", "space_group": "C2/c", "property": "magnetic ground state among collinear orders", "method": {"name": "r²SCAN+U+rVV10 (U = 2.3 eV on Co)", "program": "dft", "known_error": "On oxides and halides with a U in our tests, it told rightly whether a magnet has a net moment or is an antiferromagnet in 158 of 184, missed measured ordered moments by 0.3 μB on average, and gave an order to 10 of 11 that really have none. Its competing phases and elements may have used any of our builds. Put on one zero, their energies agreed within 0.13 meV per atom in nine of ten, but about one magnetic run in fifty ended in another state."}, "notes": ["The moments are spins alone, and a site's is that within a sphere whose radius is about 0.4 of its atom's shortest bond.", "A label such as Cl2 counts that element's sites, in the structure's order.", "In our tests on five chlorides and bromides, the gap in r²SCAN with a U was up to 1.5 eV too narrow."], "caution": "Some of these results are doubtful; see the notes after them.", "structure": {"cell": {"a": 8.847, "b": 11.954, "c": 9.573, "beta": 112.72}, "sites": [["Rb", "4e", 0, 0.3494, 0.25], ["Ca", "4a", 0, 0, 0], ["Co", "4e", 0, 0.685, 0.25], ["Cl", "4e", 0, 0.0866, 0.25], ["Cl", "8f", 0.1154, 0.2089, 0.6195], ["Cl", "8f", 0.1806, 0.4249, 0.9369]], "relaxed_in": "r²SCAN+U+rVV10 (U = 2.3 eV on Co)", "starting_structure": "a calculated one from the Alexandria database"}, "values": {"magnetic_order": "ferromagnetic", "kind_of_order_is_decided_in_this_method": false, "net_moment_μB_per_formula_unit": 3.0, "magnetisation_T": 0.15, "site_moments_μB": {"Co": 2.6, "Cl2": 0.04, "Cl3": 0.04}, "list_of_orders": [{"order": "spins opposed in none of the Co–Co pairs at 5.34 Å and all at 6.52 Å", "energy_meV_per_magnetic_atom": -0.3}, {"order": "spins opposed in half of the Co–Co pairs at 5.34 Å and half at 6.52 Å", "energy_meV_per_magnetic_atom": -0.3}, {"order": "spins opposed in all of the Co–Co pairs at 5.34 Å and none at 6.52 Å", "energy_meV_per_magnetic_atom": -0.2}, {"order": "spins opposed in half of the Co–Co pairs at 5.34 Å and none at 6.52 Å", "energy_meV_per_magnetic_atom": -0.2}, {"order": "parallel spins", "energy_meV_per_magnetic_atom": 0}]}, "ground_state": {"method": "r²SCAN+U+rVV10", "program": "dft", "energy_above_hull_meV_per_atom": 41}, "notes_on_the_results": {"notes": ["By their coarse meshes of k-points, the list's energies can be several meV off.", "The lowest orders that were compared lie within 1 meV per magnetic atom of each other, so in this method the crystal would order only below about 10 K, if at all, unless other pairs of spins couple more strongly.", "The magnetic order is undecided, since the lowest states are too close to rank with confidence. One of them has opposed spins and no net moment, and the values are for another.", "No state is clearly lower than this one, of those found from 11 collinear starts. The list's distances and energies, per Co, are from rougher runs with fewer k-points, on the structure relaxed from parallel spins. With the two compared states relaxed and with the full k-points, the lowest of them lies 0.1 meV per Co below this state, which is too little to count. The gap depends on the order: in r²SCAN+U+rVV10 and on the same k-points, another state, with opposed spins and no net moment, has a gap that is 0.08 eV wider. The list leaves out further states, from −0.2 up.", "The electrons with a U may settle in several states, and this is the lowest that a search found in this cell."]}}